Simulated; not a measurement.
{"material": "amorphous B₀.₈Al₀.₂O₁.₅ on Si", "family": "amorphous insulators on silicon, germanium and other cubic channels", "design": {"channel": "Si", "host": "B", "guest": "Al", "share": 0.2, "nitrogen": 0}, "what": "one periodic stack of amorphous B₀.₈Al₀.₂O₁.₅ and Si(001), with two interfaces", "formula": "Al12B48O106Si88", "method": "A stack is periodic, with two abrupt interfaces on Si(001), and has no native oxide, interlayer, hydrogen or fixed charge. The insulator has just enough extra anions to take the electrons of the faces' cut bonds. The insulator was melted and quenched between the faces by the learned potential PET-MAD, with every mass set to 25 u, under restraints that keep the channel whole, its back bonds free of anions, the anions apart and the film unpolarised. Then r²SCAN relaxed it for up to about eight steps at one k-point, with the channel's inner planes held, and lined up the two sides by the potentials at their atoms. The insulator's edges are medians over 6 cells of the glass alone, which PET-MAD quenched and r²SCAN relaxed. They are from PBE0 with 1/ε∞ of exact exchange, in one snapshot of PET-MAD's zero-point and 300 K vibrations. The channel's edges are HSE06's at r²SCAN's lattice, with the valence edge raised as spin–orbit coupling raises r²SCAN's. The code is our DFT code, but for the channel's lattice and spin–orbit shift and the glass's ε∞, which are VASP's.", "check_against_measurements": {"summary": "This method failed its check, against internal photoemission from one group on 12 channels and photoemission from seven groups on silicon. Between channels, a change in the insulator's conduction edge over the channel's valence edge was 0.68 eV off (root mean square), where 0.5 was allowed and predicting no change gives 0.70. A change of insulator was 0.69 eV off for electrons, against 0.64, and 0.87 for holes, against 0.92. Without silica, both were about twice as far off as predicting no change. Against internal photoemission, the conduction edges of insulators other than silica lay 0.5 eV too low on silicon, on average, and 0.5 eV too high on germanium. Barriers for holes were 0.7 eV too high on average, and Al₂O₃'s and HfO₂'s on silicon 0.9 to 2.3 eV too high. Nine of the alloy channels weren't compared, SiGe among them. The channel's gap, which the barrier for electrons subtracts, is unchecked, as are the density, the permittivity and the bonds.", "properties": {}}, "caveats": ["The potential feels no long-range field, and it sets where the ions near the interface end up, and so the interface's dipole. Melting eight pairs again in r²SCAN moved their mean barriers by up to 0.7 eV, and the standard errors leave that out.", "A stack has a gap if r²SCAN gives it over 0.3 eV at its one k-point. The others are averaged in, and the mean is unsound if they are the majority.", "By our own rule, a cell is partly crystallised if its cations' strongest Bragg peak is over half a perfect crystal's. Glassy ones have 0.15 to 0.4 of it, and some lie between.", "The hybrid's gaps of these glasses can miss those of real films by about 2 eV either way. Silica's is 9.9 eV against a measured 8.9 (Afanas'ev and Stesmans, 2000)."], "this_stack": {"electron_barrier_ev": 1.765, "hole_barrier_ev": 6.435, "r2scan_gap_at_one_k_point_ev": 1.198}, "mean_of_all_stacks": {"electron_barrier_ev": 2.571, "hole_barrier_ev": 5.628, "percent_with_a_gap": 90.0}, "partly_crystallised": false, "strongest_bragg_peak_of_the_cations": 0.136, "mean_atom_of_the_channel_faces": {"bonds_to_insulator_anions": 2.0, "bonds_to_insulator_cations": 0.0, "bonds_along_the_face": 0.0, "share_with_under_four_bonds": 0.0}, "largest_force_left_ev_angstrom": 0.132, "quench_ps": 13.8, "structure_from_learned_potential": {"lattice_angstrom": [[10.88, 0.0, 0.0], [0.0, 10.88, 0.0], [0.0, 0.0, 35.642]], "sites_fractional": [["Si", 0.0429, 0.0048, 0.3843], ["Si", 0.2326, 0.2272, 0.3809], ["Si", 0.0168, 0.5308, 0.385], ["Si", 0.2344, 0.7274, 0.3826], ["Si", 0.5152, 0.0251, 0.3823], ["Si", 0.7379, 0.2159, 0.3833], ["Si", 0.5172, 0.5041, 0.3795], ["Si", 0.7106, 0.723, 0.3856], ["Si", 0.1182, 0.3761, 0.347], ["Si", 0.3764, 0.127, 0.3419], ["Si", 0.1355, 0.87, 0.3419], ["Si", 0.3737, 0.6177, 0.344], ["Si", 0.6359, 0.3664, 0.3441], ["Si", 0.8834, 0.1088, 0.3471], ["Si", 0.6177, 0.872, 0.346], ["Si", 0.8702, 0.6316, 0.3466], ["Si", 0.9963, 0.2474, 0.3076], ["Si", 0.2538, 0.9998, 0.3043], ["Si", 0.9973, 0.7512, 0.3062], ["Si", 0.2461, 0.4949, 0.3063], ["Si", 0.5023, 0.2526, 0.305], ["Si", 0.7501, 0.994, 0.3073], ["Si", 0.4958, 0.7488, 0.3061], ["Si", 0.7541, 0.5006, 0.3065], ["Si", 0.125, 0.125, 0.2671], ["Si", 0.375, 0.375, 0.2671], ["Si", 0.125, 0.625, 0.2671], ["Si", 0.375, 0.875, 0.2671], ["Si", 0.625, 0.125, 0.2671], ["Si", 0.875, 0.375, 0.2671], ["Si", 0.625, 0.625, 0.2671], ["Si", 0.875, 0.875, 0.2671], ["Si", 0.0, 0.0, 0.2289], ["Si", 0.25, 0.25, 0.2289], ["Si", 0.0, 0.5, 0.2289], ["Si", 0.25, 0.75, 0.2289], ["Si", 0.5, 0.0, 0.2289], ["Si", 0.75, 0.25, 0.2289], ["Si", 0.5, 0.5, 0.2289], ["Si", 0.75, 0.75, 0.2289], ["Si", 0.125, 0.375, 0.1908], ["Si", 0.375, 0.125, 0.1908], ["Si", 0.125, 0.875, 0.1908], ["Si", 0.375, 0.625, 0.1908], ["Si", 0.625, 0.375, 0.1908], ["Si", 0.875, 0.125, 0.1908], ["Si", 0.625, 0.875, 0.1908], ["Si", 0.875, 0.625, 0.1908], ["Si", 0.0, 0.25, 0.1526], ["Si", 0.25, 0.0, 0.1526], ["Si", 0.0, 0.75, 0.1526], ["Si", 0.25, 0.5, 0.1526], ["Si", 0.5, 0.25, 0.1526], ["Si", 0.75, 0.0, 0.1526], ["Si", 0.5, 0.75, 0.1526], ["Si", 0.75, 0.5, 0.1526], ["Si", 0.125, 0.125, 0.1145], ["Si", 0.375, 0.375, 0.1145], ["Si", 0.125, 0.625, 0.1145], ["Si", 0.375, 0.875, 0.1145], ["Si", 0.625, 0.125, 0.1145], ["Si", 0.875, 0.375, 0.1145], ["Si", 0.625, 0.625, 0.1145], ["Si", 0.875, 0.875, 0.1145], ["Si", 0.9996, 0.9968, 0.0752], ["Si", 0.2436, 0.2577, 0.0778], ["Si", 0.9986, 0.4975, 0.0766], ["Si", 0.253, 0.7504, 0.075], ["Si", 0.4991, 0.9974, 0.0791], ["Si", 0.7494, 0.2486, 0.0736], ["Si", 0.4993, 0.4984, 0.0741], ["Si", 0.7551, 0.7461, 0.0782], ["Si", 0.1155, 0.3712, 0.037], ["Si", 0.3703, 0.1256, 0.0454], ["Si", 0.1272, 0.8738, 0.0364], ["Si", 0.3759, 0.6265, 0.035], ["Si", 0.62, 0.3713, 0.0337], ["Si", 0.8713, 0.1135, 0.0354], ["Si", 0.6227, 0.8667, 0.044], ["Si", 0.874, 0.6215, 0.0391], ["Si", 0.0142, 0.2195, 0.9981], ["Si", 0.2373, 0.0287, 0.0043], ["Si", 0.0166, 0.7269, 0.0014], ["Si", 0.2234, 0.5181, 0.0015], ["Si", 0.5051, 0.2105, 0.0027], ["Si", 0.7148, 0.0008, 0.0026], ["Si", 0.5325, 0.7337, 0.0008], ["Si", 0.7331, 0.5199, 0.9992], ["O", 0.5338, 0.1041, 0.4965], ["B", 0.0229, 0.798, 0.7326], ["O", 0.1828, 0.0095, 0.6853], ["O", 0.2752, 0.4555, 0.9634], ["B", 0.9662, 0.703, 0.928], ["O", 0.7105, 0.0289, 0.7789], ["Al", 0.3648, 0.8929, 0.4488], ["O", 0.3348, 0.5221, 0.7859], ["O", 0.2301, 0.9776, 0.4675], ["B", 0.8559, 0.0564, 0.8597], ["O", 0.7657, 0.2795, 0.6477], ["O", 0.4825, 0.7729, 0.6901], ["B", 0.5848, 0.109, 0.7177], ["B", 0.9942, 0.1103, 0.4953], ["O", 0.4928, 0.005, 0.8573], ["O", 0.8957, 0.2071, 0.5967], ["O", 0.2934, 0.3812, 0.9019], ["O", 0.1358, 0.1207, 0.3953], ["B", 0.978, 0.4121, 0.6774], ["B", 0.4019, 0.6865, 0.7102], ["O", 0.9042, 0.7952, 0.4839], ["B", 0.7281, 0.1652, 0.6663], ["Al", 0.4316, 0.3615, 0.8807], ["B", 0.2224, 0.098, 0.4823], ["B", 0.4466, 0.1778, 0.481], ["Al", 0.0037, 0.2662, 0.5605], ["B", 0.4126, 0.3283, 0.4305], ["Al", 0.8449, 0.6, 0.7263], ["O", 0.1494, 0.7414, 0.7266], ["O", 0.044, 0.592, 0.5187], ["O", 0.2507, 0.879, 0.8475], ["B", 0.4445, 0.1068, 0.8747], ["B", 0.245, 0.7513, 0.7557], ["B", 0.5972, 0.0633, 0.5264], ["O", 0.3002, 0.6568, 0.6854], ["O", 0.1546, 0.9848, 0.798], ["B", 0.2041, 0.1552, 0.6014], ["B", 0.5636, 0.8415, 0.5043], ["O", 0.5593, 0.3878, 0.9112], ["O", 0.928, 0.7368, 0.7203], ["B", 0.6389, 0.3085, 0.9199], ["O", 0.8068, 0.5577, 0.4698], ["O", 0.3268, 0.4054, 0.5506], ["O", 0.8828, 0.6095, 0.5608], ["O", 0.4571, 0.4349, 0.4157], ["O", 0.8775, 0.5742, 0.7736], ["O", 0.2053, 0.7742, 0.7906], ["O", 0.2881, 0.7901, 0.4199], ["B", 0.8822, 0.2695, 0.6292], ["O", 0.742, 0.7738, 0.4265], ["B", 0.3792, 0.1016, 0.9454], ["O", 0.1295, 0.125, 0.9934], ["Al", 0.819, 0.0778, 0.5612], ["O", 0.1373, 0.9045, 0.629], ["Al", 0.3984, 0.4492, 0.7447], ["O", 0.677, 0.1306, 0.5457], ["O", 0.2573, 0.6817, 0.878], ["O", 0.4803, 0.2723, 0.4579], ["O", 0.1499, 0.7479, 0.484], ["O", 0.1494, 0.5391, 0.9156], ["O", 0.122, 0.6243, 0.9916], ["O", 0.6246, 0.1226, 0.3931], ["O", 0.8883, 0.9337, 0.8528], ["B", 0.8536, 0.4942, 0.9262], ["O", 0.7745, 0.1197, 0.8368], ["O", 0.1668, 0.2262, 0.6898], ["B", 0.2017, 0.8786, 0.8129], ["O", 0.4308, 0.8044, 0.8789], ["O", 0.7155, 0.2276, 0.929], ["B", 0.1064, 0.9968, 0.763], ["B", 0.8818, 0.4724, 0.4556], ["O", 0.1358, 0.1016, 0.7436], ["B", 0.6601, 0.7834, 0.8001], ["O", 0.4528, 0.2197, 0.8606], ["O", 0.4741, 0.5721, 0.719], ["O", 0.3854, 0.0799, 0.9085], ["O", 0.6053, 0.4617, 0.6783], ["O", 0.6248, 0.175, 0.687], ["B", 0.5065, 0.9045, 0.8805], ["O", 0.3194, 0.0127, 0.9663], ["O", 0.15, 0.2205, 0.5784], ["O", 0.3042, 0.2779, 0.4183], ["O", 0.6816, 0.8391, 0.6615], ["O", 0.6135, 0.6095, 0.3936], ["B", 0.8277, 0.841, 0.8352], ["O", 0.6067, 0.9854, 0.722], ["O", 0.7938, 0.471, 0.9606], ["B", 0.1631, 0.1153, 0.7066], ["B", 0.1555, 0.6512, 0.8985], ["O", 0.3274, 0.1592, 0.4899], ["Al", 0.0904, 0.8773, 0.4628], ["O", 0.9743, 0.3353, 0.6459], ["O", 0.8859, 0.6138, 0.9179], ["O", 0.8935, 0.3586, 0.4731], ["O", 0.0822, 0.4261, 0.6975], ["O", 0.0236, 0.919, 0.4205], ["O", 0.7745, 0.5218, 0.6135], ["O", 0.7135, 0.7128, 0.5852], ["B", 0.6364, 0.953, 0.7587], ["B", 0.1902, 0.996, 0.6477], ["O", 0.9626, 0.2512, 0.9578], ["O", 0.466, 0.8389, 0.483], ["O", 0.7131, 0.9278, 0.9622], ["O", 0.1031, 0.7169, 0.6615], ["O", 0.5996, 0.909, 0.9067], ["O", 0.5132, 0.3707, 0.7673], ["B", 0.9728, 0.5365, 0.5456], ["O", 0.6956, 0.664, 0.7962], ["B", 0.3925, 0.4994, 0.8159], ["B", 0.0522, 0.8202, 0.6451], ["B", 0.3116, 0.7897, 0.8677], ["O", 0.2616, 0.5912, 0.513], ["O", 0.6294, 0.6245, 0.9902], ["B", 0.8688, 0.2523, 0.4541], ["O", 0.5212, 0.1678, 0.7448], ["O", 0.4483, 0.9904, 0.4207], ["O", 0.8729, 0.4782, 0.6879], ["O", 0.6006, 0.8401, 0.7709], ["B", 0.596, 0.5519, 0.7039], ["O", 0.4449, 0.4795, 0.8466], ["O", 0.9546, 0.4896, 0.424], ["B", 0.7881, 0.6121, 0.5868], ["O", 0.9095, 0.1412, 0.466], ["O", 0.7973, 0.2637, 0.4221], ["B", 0.2406, 0.4578, 0.9259], ["O", 0.2552, 0.0864, 0.6259], ["O", 0.5841, 0.9321, 0.5347], ["O", 0.064, 0.7339, 0.9054], ["O", 0.8746, 0.4009, 0.9028], ["O", 0.8032, 0.0703, 0.662], ["Al", 0.7733, 0.7119, 0.4703], ["O", 0.0073, 0.9723, 0.4967], ["O", 0.127, 0.6284, 0.3952], ["O", 0.2817, 0.3821, 0.7204], ["O", 0.6642, 0.7634, 0.5065], ["O", 0.8316, 0.9311, 0.5321], ["O", 0.7014, 0.8496, 0.8304], ["B", 0.2922, 0.4936, 0.5322], ["O", 0.1165, 0.156, 0.4918], ["Al", 0.7169, 0.8425, 0.5569], ["O", 0.944, 0.147, 0.5332], ["B", 0.5597, 0.2571, 0.7701], ["Al", 0.7418, 0.451, 0.6545], ["O", 0.9545, 0.7662, 0.9617], ["O", 0.6905, 0.6231, 0.7148], ["O", 0.8877, 0.7392, 0.8198], ["Al", 0.8783, 0.2453, 0.9164], ["O", 0.9337, 0.8421, 0.6439], ["O", 0.6418, 0.2282, 0.7979], ["B", 0.5871, 0.8075, 0.6791], ["B", 0.8238, 0.6532, 0.7977], ["Al", 0.7991, 0.9253, 0.64], ["O", 0.9912, 0.4184, 0.556], ["O", 0.5213, 0.8139, 0.9619], ["B", 0.6111, 0.8811, 0.9435], ["B", 0.1878, 0.7013, 0.6886], ["O", 0.7635, 0.9601, 0.5937], ["O", 0.3604, 0.7388, 0.745], ["O", 0.4351, 0.2041, 0.9615], ["B", 0.1805, 0.3455, 0.7033], ["O", 0.6157, 0.1116, 0.9982], ["B", 0.1464, 0.6464, 0.5047], ["B", 0.9083, 0.8969, 0.5042], ["O", 0.9065, 0.1188, 0.8884], ["O", 0.0272, 0.9115, 0.7477], ["B", 0.7067, 0.1224, 0.8051]]}, "structure_after_r2scan": {"lattice_angstrom": [[10.88, 0.0, 0.0], [0.0, 10.88, 0.0], [0.0, 0.0, 35.642]], "sites_fractional": [["Si", 0.0417, 0.0138, 0.3817], ["Si", 0.2356, 0.2314, 0.3779], ["Si", 0.0181, 0.5308, 0.3827], ["Si", 0.2246, 0.737, 0.3824], ["Si", 0.5169, 0.0251, 0.3783], ["Si", 0.7332, 0.2191, 0.3803], ["Si", 0.5192, 0.5092, 0.3784], ["Si", 0.7146, 0.7251, 0.3825], ["Si", 0.1208, 0.3798, 0.3456], ["Si", 0.3764, 0.128, 0.3401], ["Si", 0.1317, 0.8752, 0.3405], ["Si", 0.3722, 0.6253, 0.3459], ["Si", 0.633, 0.3701, 0.3428], ["Si", 0.8824, 0.1145, 0.3461], ["Si", 0.621, 0.8733, 0.344], ["Si", 0.8712, 0.6308, 0.3453], ["Si", 0.9981, 0.2498, 0.3067], ["Si", 0.254, 0.0002, 0.3033], ["Si", 0.9976, 0.7511, 0.3052], ["Si", 0.2491, 0.4999, 0.3062], ["Si", 0.5025, 0.2536, 0.304], ["Si", 0.7521, 0.9966, 0.3062], ["Si", 0.496, 0.7494, 0.3058], ["Si", 0.7541, 0.5011, 0.3054], ["Si", 0.125, 0.125, 0.2671], ["Si", 0.375, 0.375, 0.2671], ["Si", 0.125, 0.625, 0.2671], ["Si", 0.375, 0.875, 0.2671], ["Si", 0.625, 0.125, 0.2671], ["Si", 0.875, 0.375, 0.2671], ["Si", 0.625, 0.625, 0.2671], ["Si", 0.875, 0.875, 0.2671], ["Si", 0.0, 0.0, 0.2289], ["Si", 0.25, 0.25, 0.2289], ["Si", 0.0, 0.5, 0.2289], ["Si", 0.25, 0.75, 0.2289], ["Si", 0.5, 0.0, 0.2289], ["Si", 0.75, 0.25, 0.2289], ["Si", 0.5, 0.5, 0.2289], ["Si", 0.75, 0.75, 0.2289], ["Si", 0.125, 0.375, 0.1908], ["Si", 0.375, 0.125, 0.1908], ["Si", 0.125, 0.875, 0.1908], ["Si", 0.375, 0.625, 0.1908], ["Si", 0.625, 0.375, 0.1908], ["Si", 0.875, 0.125, 0.1908], ["Si", 0.625, 0.875, 0.1908], ["Si", 0.875, 0.625, 0.1908], ["Si", 0.0, 0.25, 0.1526], ["Si", 0.25, 0.0, 0.1526], ["Si", 0.0, 0.75, 0.1526], ["Si", 0.25, 0.5, 0.1526], ["Si", 0.5, 0.25, 0.1526], ["Si", 0.75, 0.0, 0.1526], ["Si", 0.5, 0.75, 0.1526], ["Si", 0.75, 0.5, 0.1526], ["Si", 0.125, 0.125, 0.1145], ["Si", 0.375, 0.375, 0.1145], ["Si", 0.125, 0.625, 0.1145], ["Si", 0.375, 0.875, 0.1145], ["Si", 0.625, 0.125, 0.1145], ["Si", 0.875, 0.375, 0.1145], ["Si", 0.625, 0.625, 0.1145], ["Si", 0.875, 0.875, 0.1145], ["Si", 0.0, 0.9981, 0.0749], ["Si", 0.2445, 0.2571, 0.0776], ["Si", 0.999, 0.4977, 0.0762], ["Si", 0.2532, 0.7507, 0.0751], ["Si", 0.4988, 0.9978, 0.0791], ["Si", 0.75, 0.2483, 0.0735], ["Si", 0.4996, 0.4992, 0.0741], ["Si", 0.7546, 0.7469, 0.0781], ["Si", 0.118, 0.3722, 0.0364], ["Si", 0.3717, 0.1263, 0.0447], ["Si", 0.1302, 0.8766, 0.036], ["Si", 0.3765, 0.6277, 0.0347], ["Si", 0.6213, 0.3728, 0.0336], ["Si", 0.8729, 0.1159, 0.0344], ["Si", 0.6235, 0.8693, 0.0436], ["Si", 0.8751, 0.624, 0.0385], ["Si", 0.0178, 0.2225, 0.9975], ["Si", 0.2392, 0.0321, 0.0031], ["Si", 0.0202, 0.7295, 0.0018], ["Si", 0.2243, 0.5201, 0.0011], ["Si", 0.5076, 0.2124, 0.0026], ["Si", 0.7151, 0.003, 0.0021], ["Si", 0.5334, 0.7359, 0.0008], ["Si", 0.7322, 0.5236, 0.9995], ["O", 0.4889, 0.0828, 0.493], ["B", 0.0405, 0.8452, 0.729], ["O", 0.1812, 0.0766, 0.6854], ["O", 0.275, 0.4621, 0.9615], ["B", 0.9633, 0.713, 0.9281], ["O", 0.7295, 0.0664, 0.7685], ["Al", 0.3656, 0.9012, 0.4469], ["O", 0.3914, 0.5682, 0.7866], ["O", 0.2399, 0.9983, 0.4658], ["B", 0.8773, 0.0955, 0.8516], ["O", 0.8007, 0.3192, 0.6459], ["O", 0.5032, 0.836, 0.6909], ["B", 0.608, 0.1399, 0.7085], ["B", 0.9881, 0.1058, 0.4889], ["O", 0.4915, 0.0184, 0.8573], ["O", 0.935, 0.2534, 0.596], ["O", 0.3026, 0.4107, 0.8978], ["O", 0.1371, 0.1278, 0.3933], ["B", 0.0007, 0.468, 0.6746], ["B", 0.4231, 0.746, 0.706], ["O", 0.9153, 0.7814, 0.48], ["B", 0.7601, 0.1999, 0.658], ["Al", 0.4437, 0.3744, 0.8818], ["B", 0.2165, 0.1171, 0.4792], ["B", 0.4307, 0.1842, 0.4782], ["Al", 0.0032, 0.2771, 0.5509], ["B", 0.4199, 0.3317, 0.4281], ["Al", 0.861, 0.6484, 0.72], ["O", 0.1676, 0.7951, 0.7216], ["O", 0.0715, 0.5942, 0.5142], ["O", 0.2472, 0.8929, 0.8471], ["B", 0.4446, 0.1225, 0.8743], ["B", 0.2585, 0.7918, 0.7522], ["B", 0.5782, 0.0522, 0.5171], ["O", 0.3228, 0.7252, 0.6793], ["O", 0.1686, 0.0141, 0.7979], ["B", 0.2015, 0.2073, 0.5939], ["B", 0.5629, 0.8263, 0.4977], ["O", 0.5678, 0.3937, 0.9134], ["O", 0.9476, 0.7829, 0.7158], ["B", 0.6489, 0.3148, 0.9212], ["O", 0.8137, 0.5503, 0.4675], ["O", 0.2999, 0.461, 0.5748], ["O", 0.9042, 0.6307, 0.5544], ["O", 0.4677, 0.4399, 0.4163], ["O", 0.8852, 0.6134, 0.7669], ["O", 0.2134, 0.8049, 0.7868], ["O", 0.2539, 0.8111, 0.4226], ["B", 0.9196, 0.3191, 0.6262], ["O", 0.7495, 0.7751, 0.4236], ["B", 0.3783, 0.1117, 0.9446], ["O", 0.1315, 0.1268, 0.9907], ["Al", 0.8043, 0.0711, 0.5451], ["O", 0.1238, 0.984, 0.628], ["Al", 0.4277, 0.5065, 0.7415], ["O", 0.6627, 0.1277, 0.5313], ["O", 0.2532, 0.6963, 0.8775], ["O", 0.4843, 0.2684, 0.4557], ["O", 0.1687, 0.775, 0.4896], ["O", 0.1478, 0.552, 0.9149], ["O", 0.1222, 0.6252, 0.9902], ["O", 0.6224, 0.1243, 0.3911], ["O", 0.9118, 0.9739, 0.8437], ["B", 0.8503, 0.5062, 0.9269], ["O", 0.8032, 0.159, 0.8258], ["O", 0.1763, 0.2895, 0.6978], ["B", 0.2079, 0.903, 0.8119], ["O", 0.4289, 0.8163, 0.8769], ["O", 0.7261, 0.231, 0.9266], ["B", 0.1187, 0.0368, 0.7638], ["B", 0.8879, 0.4648, 0.4529], ["O", 0.1456, 0.147, 0.7471], ["B", 0.6718, 0.8245, 0.7966], ["O", 0.4605, 0.2346, 0.8596], ["O", 0.4937, 0.6253, 0.7121], ["O", 0.3788, 0.0992, 0.9067], ["O", 0.6267, 0.5088, 0.6734], ["O", 0.6543, 0.2031, 0.6792], ["B", 0.5028, 0.918, 0.8808], ["O", 0.3207, 0.019, 0.9642], ["O", 0.1609, 0.2355, 0.5627], ["O", 0.3134, 0.2835, 0.4143], ["O", 0.6799, 0.9002, 0.6564], ["O", 0.6167, 0.6136, 0.3922], ["B", 0.8472, 0.8815, 0.8283], ["O", 0.6226, 0.0084, 0.7136], ["O", 0.7896, 0.4732, 0.9599], ["B", 0.1688, 0.1739, 0.7106], ["B", 0.1497, 0.6624, 0.8974], ["O", 0.3098, 0.1955, 0.4872], ["Al", 0.1157, 0.882, 0.456], ["O", 0.0065, 0.3889, 0.6446], ["O", 0.8761, 0.6281, 0.92], ["O", 0.8974, 0.3499, 0.4703], ["O", 0.0989, 0.4915, 0.6966], ["O", 0.0244, 0.9302, 0.4187], ["O", 0.804, 0.5381, 0.6075], ["O", 0.7279, 0.7216, 0.5794], ["B", 0.6509, 0.9859, 0.7533], ["B", 0.1779, 0.0736, 0.6474], ["O", 0.97, 0.2592, 0.9566], ["O", 0.4662, 0.821, 0.4762], ["O", 0.7145, 0.9284, 0.9614], ["O", 0.1258, 0.7865, 0.656], ["O", 0.5932, 0.9213, 0.9073], ["O", 0.541, 0.4042, 0.7532], ["B", 0.984, 0.5479, 0.5378], ["O", 0.7061, 0.7057, 0.7914], ["B", 0.4349, 0.5298, 0.8173], ["B", 0.0567, 0.8798, 0.6401], ["B", 0.308, 0.8029, 0.8673], ["O", 0.2728, 0.6455, 0.5324], ["O", 0.6303, 0.6281, 0.9885], ["B", 0.8616, 0.2483, 0.4507], ["O", 0.5455, 0.193, 0.7363], ["O", 0.4508, 0.9827, 0.4163], ["O", 0.8905, 0.5281, 0.6831], ["O", 0.6063, 0.8818, 0.7679], ["B", 0.6153, 0.6049, 0.6971], ["O", 0.4789, 0.4894, 0.847], ["O", 0.9607, 0.4811, 0.4218], ["B", 0.8103, 0.6276, 0.5806], ["O", 0.8953, 0.1335, 0.4622], ["O", 0.7887, 0.2683, 0.42], ["B", 0.2437, 0.474, 0.9243], ["O", 0.2355, 0.1697, 0.6265], ["O", 0.5803, 0.9222, 0.527], ["O", 0.0535, 0.7409, 0.9018], ["O", 0.877, 0.4174, 0.9021], ["O", 0.8275, 0.1039, 0.6497], ["Al", 0.7817, 0.7043, 0.4654], ["O", 0.0108, 0.9706, 0.4908], ["O", 0.1219, 0.6338, 0.395], ["O", 0.2946, 0.4548, 0.7224], ["O", 0.666, 0.7525, 0.5013], ["O", 0.8238, 0.9292, 0.5199], ["O", 0.7202, 0.8935, 0.8247], ["B", 0.2857, 0.5489, 0.5537], ["O", 0.1031, 0.1641, 0.4857], ["Al", 0.7181, 0.8408, 0.5478], ["O", 0.937, 0.1473, 0.5294], ["B", 0.5845, 0.2922, 0.7592], ["Al", 0.7628, 0.4871, 0.6503], ["O", 0.9646, 0.7758, 0.9614], ["O", 0.7089, 0.677, 0.7079], ["O", 0.9024, 0.7792, 0.812], ["Al", 0.8873, 0.2631, 0.9157], ["O", 0.9373, 0.8717, 0.6351], ["O", 0.668, 0.2666, 0.7867], ["B", 0.6023, 0.9004, 0.684], ["B", 0.8351, 0.6932, 0.7914], ["Al", 0.8025, 0.9561, 0.6302], ["O", 0.9788, 0.4271, 0.5442], ["O", 0.5206, 0.8157, 0.9613], ["B", 0.6094, 0.8856, 0.9439], ["B", 0.2094, 0.7662, 0.6829], ["O", 0.7627, 0.9731, 0.583], ["O", 0.3743, 0.777, 0.7426], ["O", 0.4364, 0.2119, 0.9609], ["B", 0.1942, 0.4118, 0.7064], ["O", 0.6159, 0.1126, 0.9946], ["B", 0.1651, 0.6761, 0.5106], ["B", 0.9148, 0.8901, 0.496], ["O", 0.9191, 0.1537, 0.8815], ["O", 0.0403, 0.9555, 0.746], ["B", 0.7328, 0.1615, 0.7953]]}, "definitions": "The barrier for holes is the channel's valence edge less the insulator's, and that for electrons is the insulator's conduction edge less the channel's. By our own rule, the glass's valence edge passes over one filled level for every 20 anions, which in oxides usually puts it 0.2 to 0.7 eV under the highest, and with nitrogen can put it further. Its conduction edge passes over up to as many empty levels that are spread over fewer than ten atoms.", "run_times": ["r²SCAN and HSE06 on the channel's crystal in our DFT code (8 atoms): 26 s on 16 vCPUs (Intel Xeon).", "melt, quench and vibrations of the glass with PET-MAD, 6 runs (125 atoms): 2,141 to 2,921 s each on 4 vCPUs (AMD EPYC).", "r²SCAN relaxation of the glass in our DFT code, 6 runs (125 atoms): 354 to 1,582 s each on 16 vCPUs (AMD EPYC, Intel Xeon).", "levels of the glass in our DFT code, once with HSE06 and twice with dielectric-dependent PBE0, 6 runs (125 atoms): 179 to 398 s each on 16 vCPUs (AMD EPYC, Intel Xeon).", "melt and quench of the insulator on the channel with PET-MAD, 10 runs (254 atoms): 858 to 1,445 s each on 16 vCPUs (AMD EPYC, Intel Xeon).", "r²SCAN relaxation of the stack in our DFT code, 10 runs (254 atoms): 155 to 271 s each on 16 vCPUs (AMD EPYC, Intel Xeon)."]}